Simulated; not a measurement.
{"formula": "BaNiIn", "space_group": "C2/m", "property": "surface energy and work function", "of": {"face": "(1 0 0)", "termination": "In, with Ba at 0.11 Å beneath it as cut"}, "method": {"name": "r²SCAN on a slab", "program": "dft", "known_error": "In our r²SCAN tests, work functions were 0.2 eV too low on average and up to 0.7 (37 faces of 16 crystals), and five elements' mean surface energies within 21% of measurement; compounds' are untested."}, "notes": ["The surface stress is rough: in our test on one face of a metal, it went from 0.8 to 1.9 N/m with the mesh and the thickness.", "The cut breaks 15.4 Ba–In (3.64 Å) bonds per nm², for the two new faces together.", "The slab is bare and stoichiometric. A learned potential (PET-OMat) chose its cut and starting positions, from which r²SCAN relaxed it. A reconstruction may have been missed, and no other thickness was tried."], "structure": {"cell": {"a": 13.1, "b": 4.31, "c": 6.036, "beta": 99.18}, "sites": [["Ba", "4i", 0.1168, 0, 0.317], ["Ni", "4i", 0.2168, 0, 0.9052], ["In", "4i", 0.3914, 0, 0.1776]], "relaxed_in": "r²SCAN", "starting_structure": "a calculated one from the Alexandria database", "slab": {"atoms": 12, "thickness_A": 12.9, "surface_cell": {"a": 4.31, "b": 6.04, "gamma": 90.0}}}, "values": {"surface_energy_J_per_m2": 0.45, "work_function_eV": 2.68, "tensile_surface_stress_averaged_over_directions_N_per_m": 0.1, "outer_atoms_move_out_from_slab_middle_A": {"In": -0.11}}, "ground_state": {"method": "r²SCAN", "program": "dft", "energy_above_hull_meV_per_atom": 70, "magnetic_order": "none"}, "run_times": {"this_property": ["The learned potential PET-OMat, first guess at the structure, which DFT may not use (6 atoms): 6 s on 4 vCPUs (AMD EPYC).", "The learned potential PET-OMat, screening and relaxations of candidate slabs, 3 runs (at most 112 atoms): from 26 s (1 face) to 77 s (14 faces) on 16 vCPUs, summing to 2.3 min.", "r²SCAN relaxation in a fixed cell, 4 runs (cell with vacuum): from 16 s (12 atoms, 54 k-points, 4 steps) to 48 s (18 atoms, 45 k-points, 5 steps) on 16 vCPUs, summing to 2.1 min.", "r²SCAN single point, 7 runs: from 24 s (12 atoms, 117 k-points, cell with vacuum) to 51 s (18 atoms, 91 k-points, cell with vacuum) on 16 vCPUs (Intel Xeon), summing to 4.5 min.", "Together these used 2.4 vCPU-hours.", "These runs were for 4 cuts of its faces together."]}}